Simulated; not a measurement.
{"formula": "ZrFe4Al", "space_group": "F-43m", "property": "optical response and colour of a metal", "method": {"name": "r²SCAN", "program": "dft", "known_error": "In our tests on 21 metals, its reflectance near 633 nm missed the measured one by 4 percentage points in the median, but by 19 to 28 in copper, TiN and AuAl₂, and in an earlier test by 38 in VN."}, "notes": ["The spectrum is that of independent particles, without local fields or spin–orbit coupling. The free electrons' damping isn't calculated, but taken as 0.1 eV. The transitions between bands are smeared by 0.1 eV, and their lifetimes, which would smooth peaks and dips, are left out.", "A reflectance is a flat surface's at normal incidence, and the colour is that of its mirror reflection in daylight. They and ε are means over polarisations. The film is free-standing and has that mean ε, and the sunlight is AM1.5G. The sphere is far smaller than the wavelength, and a value for a range is a mean over photon energy. The dip is the lowest clear local minimum from 390 to 750 nm, and its place is only rough.", "These are the figures of the magnetic order that is given, and can change much with that order. The plasma energy and colour can be far off if the moments are false.", "The lowest plasmon is taken as the first energy at which ε₁ rises through zero with an ε₂ under 2, or under 5 if that zero is sharp. The strongest peak of energy loss can lie far higher. Over 8 eV ε₁ often grazes zero, so the plasmon can be many eV wide, and another zero could have counted. Its energy hasn't been tested against measurement.", "The remaining notes are on the crystal's structure and ground state.", "r²SCAN puts the magnetic metals Cr, Fe and Co too low in energy beside many of their compounds, so one that has been made can seem unstable, most of all where that element is among its competing phases.", "r²SCAN can give a metal moments that are too large, or that the real one lacks, and can choose the wrong order."], "structure": {"cell": {"a": 6.883}, "sites": [["Zr", "4a", 0, 0, 0], ["Fe", "16e", 0.6243, 0.6243, 0.6243], ["Al", "4c", 0.25, 0.25, 0.25]], "relaxed_in": "r²SCAN", "starting_structure": "a calculated one from the Materials Project"}, "values": {"unscreened_plasma_energy_of_free_electrons_eV": 3.26, "lowest_plasmon_eV": 16.75, "interband_onset_eV": null, "reflectance_percent": {"450 nm": 50, "550 nm": 57, "633 nm": 56, "650 nm": 56}, "permittivity_at_633_nm": {"ε1": 0.64, "ε2": 24}, "dip_in_reflectance": {"wavelength_nm": 430, "reflectance_percent": 48}, "interband_ε2": {"0.5 eV": 81, "0.75 eV": 66, "1 eV": 46, "1.25 eV": 33, "1.5 eV": 31, "2 eV": 24, "3 eV": 16, "5 eV": 10}, "colour_CIELAB": {"L*": 80, "a*": -1, "b*": 5, "C*": 5}, "sunlight_absorbed_by_an_opaque_piece_percent": 40, "daylight_through_a_10_nm_film_percent": 21, "absorption_of_a_small_sphere_in_water_um2_per_um3": {"400 to 700 nm": 14, "700 to 1350 nm": 4.6}, "mean_interband_ε2_from_800_to_2500_nm": 50}, "ground_state": {"method": "r²SCAN", "program": "dft", "energy_above_hull_meV_per_atom": 38, "magnetic_order": "ferrimagnetic"}, "notes_on_the_results": {"notes": ["The DFT code found the electrons' ground state again for the spectrum, with its own PAW datasets, at the structure that an earlier build had relaxed. The spectrum's ε₁ includes, at each photon energy, the part from the empty bands above those that are summed, and from the atoms' cores where their datasets allow that.", "The mean ε₁ first rises through zero at 0.43 eV, but with an ε₂ of 89 that is too damped to count as a plasmon. The lowest zero that is sharp, or has little loss, is the plasmon at 16.75 eV.", "The mean ε₂ of the transitions between bands is already over 1 at 0.3 eV, the lowest energy that is looked at, so no onset is given. A clear window, in which it stays under 1 just above the plasmon, is looked for only where the plasmon lies under 5 eV.", "The absorption of a small sphere of it in water has no strong, clear peak between 0.5 and 5 eV, but rises to 53 μm² per μm³ by 5 eV. The sphere's plasmon needs ε₁ near −3.5 and a small ε₂.", "ε₁ only grazes zero at the plasmon of 16.75 eV, so a small change in ε₁ would remove that crossing. At energies just above the plasmon it stays under 0.01, and it turns negative again at 16.92 eV. Its widest positive stretch after that is from 18.16 eV to the spectrum's end, at 24.00 eV."]}, "run_times": {"this_property": ["r²SCAN single point with independent-particle optics (6 atoms, 10×10×10 k-mesh, 52 empty bands, k·p interpolation between the k-points, spin-polarised): 49 s on 16 vCPUs (Intel Xeon)."]}}